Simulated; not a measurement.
{"formula": "Zr2Sn3", "space_group": "C2/m", "property": "orbital make-up of the electronic states", "method": {"name": "r²SCAN, with Löwdin's projections of the states", "program": "our DFT code", "known_error": "In our tests on 61 crystals, our DFT code and VASP agreed within 0.05 eV on a centre and 1 point on a share nine times in ten, but another choice of orbitals often changes a share by 10 to 60% of itself, and typically moves a centre by 0.1 eV, or by 0.3 for an early metal's d and 0.7 for a metal's p."}, "notes": ["Our DFT code projects the states on free atoms' orbitals, made orthogonal by Löwdin's method, and our own script averages over energy, so counts and shares are approximate.", "A shell's centre is the mean energy of the middle 80% of its filled states, over all its element's atoms, and its marks are the means around their 10% and 90% points. Its count includes its share of the bonds, so a formally empty shell has one too.", "Energies are from the Fermi level, and states are counted down to −17 eV. A shell may have gaps between its marks, so its centre is a mean and needn't be a level. Weight in a distant band can pull a mark far out, and the centre too.", "Densities of states are of both spins, and are converged to about 5%, except beside narrow peaks and in dips. Those at the Fermi level are averaged over about 0.1 eV, so beside a steep edge they take in its tail.", "The rest of the states lies in shells that aren't named, such as most elements' outer s, or in no orbital, as between the atoms. Most metals' empty p shells aren't projected on, so their neighbours' counts and shares take in part of that weight.", "These states are calculated without spin–orbit coupling, which would split Sn 5p."], "structure": {"cell": {"a": 10.481, "b": 4.164, "c": 7.056, "beta": 131.51}, "sites": [["Zr", "4i", 0.4238, 0, 0.6486], ["Sn", "2a", 0, 0, 0], ["Sn", "4i", 0.1859, 0, 0.7564]], "relaxed_in": "r²SCAN", "starting_structure": "a calculated one from the Alexandria database"}, "values": {"filled_shells": {"Zr 4d": {"electrons_per_atom": 3.2, "centre_eV": -1.93, "lower_mark_eV": -5.9, "upper_mark_eV": -0.5}, "Sn 5s": {"electrons_per_atom": 1.4, "centre_eV": -7.57, "lower_mark_eV": -9.9, "upper_mark_eV": -3.2}, "Sn 5p": {"electrons_per_atom": 2.6, "centre_eV": -3.13, "lower_mark_eV": -7.3, "upper_mark_eV": -1.1}}, "states_at_the_fermi_level_per_eV_per_atom": 0.38, "mean_states_per_eV_per_atom_in_ranges_from_the_fermi_level": {"−1.5 to 0 eV": 0.63, "−0.3 to 0 eV": 0.31, "0 to 0.3 eV": 0.46, "0 to 1.5 eV": 0.58}, "shares_at_the_fermi_level_percent": {"Zr 4d": 66, "Sn 5p": 25, "Sn 5s": 5, "the rest": 4}, "states_at_the_fermi_level_per_eV_per_atom_of_its_element": {"Zr 4d": 0.62, "Sn 5s": 0.033, "Sn 5p": 0.15}}, "ground_state": {"method": "r²SCAN", "program": "our DFT code", "energy_above_hull_meV_per_atom": 99, "magnetic_order": "none"}, "notes_on_the_results": {"notes": ["Within 1.5 eV of the Fermi level the density of states, per eV and atom and averaged over about 0.1 eV, is highest (1.01) at −1.45 eV. Within 1.5 eV of the Fermi level it is lowest (0.29) at −0.20 eV.", "The remaining notes are on the crystal's structure and ground state.", "Another structure of this formula, one built by analogy with a form of Ti₂Sn₃, in space group Cmce, lies 43 meV per atom below the crystal."]}, "run_times": {"this_property": ["Our DFT code, r²SCAN single point with density of states (5 atoms, 10×10×10 k-mesh, 18×18×18 k-mesh for the density of states): 39 s on 16 vCPUs (Intel Xeon)."]}}